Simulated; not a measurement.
{"formula": "SrBiAuTe3", "space_group": "P2_1/m", "property": "refractive index and optical absorption", "method": {"name": "r²SCAN+rVV10 by independent particles, moved to HSE06's gap, without excitons, local fields, phonons or spin–orbit coupling", "program": "dft", "known_error": "In our test on PbTe, whose gap spin–orbit coupling nearly closes, this method falsely made it a solar cell of 28% efficiency."}, "notes": ["If p, d or f levels of Bi, Au and Te form a band edge, spin–orbit coupling mixes them, which can brighten a weak or forbidden transition, though not one that parity forbids, and can shrink the spread between polarisations.", "The onsets share the error of HSE06's gap. In our tests on 56 compounds of Tl, Pb or Bi, HSE06 without spin–orbit coupling missed the measured gap by 0.5 eV on average, and was usually too wide.", "Coordinates of k are in the reciprocal axes of the conventional cell.", "The remaining notes are on the crystal's structure and ground state.", "The ground state's two gaps alone don't show whether spin–orbit coupling has inverted the bands.", "Without spin–orbit coupling, the gap in r²SCAN+rVV10 of a compound of Pb, Bi or Po can be far wider than the real one, as it is in PbTe and Bi₂Te₃.", "With spin–orbit coupling a gap in r²SCAN+rVV10 is usually too narrow, unless the bands are inverted, so it needn't be nearer the real one than the gap without."], "caution": "Some of these results are doubtful; see the notes after them.", "values": {"refractive_index_at_long_wavelengths": 3.58, "electronic_permittivity": 12.8, "refractive_index_at_589_nm": 4.82, "refractive_index_at_589_nm_by_polarisation": {"at 4° from a": 4.37, "along b": 4.89, "nearly perpendicular to the ab plane": 5.19}, "birefringence_at_long_wavelengths": 0.148, "birefringence_at_589_nm": 0.815, "abbe_number": null, "onset_of_direct_absorption_at_1_per_μm_eV": 1.62, "onset_above_band_gap_eV": 0.57, "onset_of_direct_absorption_at_10_per_μm_eV": 2.04, "direct_absorption_at_589_nm_per_μm": 14, "efficiency_of_an_ideal_solar_cell_0.5_μm_thick_by_direct_absorption_percent": 22.3}, "structure": {"cell": {"a": 8.918, "b": 4.442, "c": 9.868, "beta": 100.74}, "sites": [["Sr", "2e", 0.1698, 0.25, 0.2656], ["Bi", "2e", 0.6646, 0.25, 0.1517], ["Au", "2e", 0.0693, 0.25, 0.5791], ["Te", "2e", 0.0993, 0.25, 0.8761], ["Te", "2e", 0.5815, 0.25, 0.8338], ["Te", "2e", 0.7414, 0.25, 0.476]], "relaxed_in": "r²SCAN+rVV10", "starting_structure": "a calculated one from the Alexandria database"}, "ground_state": {"method": "r²SCAN+rVV10", "program": "dft", "energy_above_hull_meV_per_atom": 73, "magnetic_order": "none"}, "notes_on_the_results": {"notes": ["Spin–orbit coupling takes much of HSE06's gap, so this spectrum, which lacks it, may be far from the real one.", "Every transition is moved up by 0.32 eV, which makes the least direct gap 1.17 eV, as in HSE06. The band gap in HSE06 is 1.05 eV, and without phonons nothing is absorbed between the two.", "The transition across r²SCAN+rVV10's least direct gap, at a point near k = (0.01, 0, −0.21), is weak: its Kane energy 2|p|²/m is 0.47 eV, as a mean over polarisations. The first transition at that point whose mean Kane energy is 1 eV or more lies 0.77 eV higher.", "Direct absorption that is under 1 per μm, but can still matter in a thick piece, begins at the least direct gap of 1.17 eV.", "Some polarisation reaches 1 per μm at 1.18 eV, and at 1.74 eV all of them do, a spread of 0.56 eV. The first polarisation lies along b and the last nearly perpendicular to the bc plane, 90° apart. In between, the strongest absorption falls back to 0.89 per μm, at 1.55 eV.", "Up to 8 eV, the mean ε₂, smoothed by 0.1 eV, has a peak of 24 at 3.2 eV.", "Light of 589 nm lies above the direct gap, so the index there is the real part of a complex one, which we haven't tested and which can change fast with the wavelength. The mean index rises by 0.5924 from 656 to 486 nm, for an Abbe number of 6.4, which doesn't count, since the crystal absorbs at or near those wavelengths.", "Sunlight (AM1.5G) offers 45.5 mA/cm² above the band gap of 1.05 eV, of which a film 500 nm thick on a mirror, with no reflection at its front, absorbs 32.1 by direct transitions. With only the radiative loss of a perfect absorber with that gap, a film's efficiency would be 22.3%.", "Spin–orbit coupling, which is left out, narrows the least direct gap by 0.81 eV, and may move the onsets by as much. A solar cell's efficiency could be far from this one.", "Spin–orbit coupling may invert these bands, which would make this spectrum's edge false."]}, "run_times": {"this_property": ["HSE06 single point with band energies (12 atoms, 48 k-points, bands at 8 k-points): 28 s on 32 vCPUs (AMD EPYC).", "r²SCAN+rVV10 single point with independent-particle optics (12 atoms, 90 k-points, 45-point k-mesh for the optics, 169 bands, k·p interpolation between the k-points): 30 s on 16 vCPUs (AMD EPYC).", "r²SCAN+rVV10 single point with independent-particle optics (12 atoms, 90 k-points, 1 k-point for the optics, 30 empty bands): 17 s on 16 vCPUs (AMD EPYC).", "Together these used 27 vCPU-minutes."]}}